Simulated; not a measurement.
{"formula": "C5H7Br2ClN2O", "space_group": "P2_1/c", "property": "refractive index and optical absorption", "method": {"name": "r²SCAN+rVV10 by independent particles, moved to HSE06's gap, without excitons, local fields, phonons or spin–orbit coupling", "program": "dft", "known_error": "In our tests on three crystals of molecules or rare-gas atoms the refractive index was 6 to 9% too high, partly because their relaxed cells are denser than the measured ones."}, "notes": ["Local fields, which are strong in a molecule or a molecular ion, would lower the index most along its bonds, and can halve the birefringence, though they hardly changed a carbonate's.", "The onsets rest on HSE06's gap, which is too narrow in such crystals, and leave out excitons, which lower a real edge and so take back much of that error, or reverse it. In our two tests, that gap lay 0.3 and 0.4 eV above the measured edge of absorption.", "Coordinates of k are in the reciprocal axes of the conventional cell.", "The remaining notes are on the crystal's structure and ground state.", "In a crystal of molecules, the gap in r²SCAN+rVV10 was typically 35 to 45% narrower than by G₀W₀ in our tests."], "values": {"refractive_index_at_long_wavelengths": 1.8, "electronic_permittivity": 3.24, "refractive_index_at_589_nm": 1.86, "refractive_index_at_589_nm_by_polarisation": {"at 35° from c": 1.58, "along b": 1.95, "at 30° from a": 2.01}, "birefringence_at_long_wavelengths": 0.364, "birefringence_at_589_nm": 0.429, "abbe_number": 17, "onset_of_direct_absorption_at_1_per_μm_eV": 3.67, "onset_above_band_gap_eV": 0.31, "onset_of_direct_absorption_at_10_per_μm_eV": 3.74, "direct_absorption_at_589_nm_per_μm": 0, "efficiency_of_an_ideal_solar_cell_0.5_μm_thick_by_direct_absorption_percent": 1.0}, "structure": {"cell": {"a": 6.55, "b": 16.894, "c": 8.171, "beta": 94.68}, "sites": [["C", "4e", 0.0205, 0.0219, 0.2333], ["C", "4e", 0.0593, 0.1642, 0.2625], ["C", "4e", 0.1241, 0.0902, 0.2035], ["C", "4e", 0.1512, 0.5254, 0.1749], ["C", "4e", 0.2139, 0.5966, 0.1179], ["H", "4e", 0.0724, 0.5343, 0.6872], ["H", "4e", 0.0867, 0.2172, 0.7857], ["H", "4e", 0.1595, 0.7171, 0.1117], ["H", "4e", 0.2779, 0.2391, 0.1781], ["H", "4e", 0.3447, 0.6054, 0.0473], ["H", "4e", 0.4208, 0.7396, 0.4619], ["H", "4e", 0.4005, 0.7021, 0.8139], ["O", "4e", 0.4914, 0.7175, 0.9098], ["N", "4e", 0.1081, 0.6626, 0.1504], ["N", "4e", 0.148, 0.2334, 0.2388], ["Br", "4e", 0.2944, 0.0676, 0.6294], ["Br", "4e", 0.3543, 0.0885, 0.0813], ["Cl", "4e", 0.2216, 0.6623, 0.5986]], "relaxed_in": "r²SCAN+rVV10", "starting_structure": "a measured one from the Crystallography Open Database"}, "ground_state": {"method": "r²SCAN+rVV10", "program": "dft", "energy_above_hull_meV_per_atom": 204, "magnetic_order": "none"}, "notes_on_the_results": {"notes": ["Every transition is moved up by 0.76 eV, which makes the least direct gap 3.36 eV, as in HSE06. That is also its band gap.", "The transition across r²SCAN+rVV10's least direct gap, at a point near k = (0.01, 0.08, −0.43), is weak: its Kane energy 2|p|²/m is 0.01 eV, as a mean over polarisations. Several states lie at each end, and the Kane energy is summed over those at one end. The first transition at that point whose mean Kane energy is 1 eV or more lies 0.40 eV higher.", "Direct absorption that is under 1 per μm, but can still matter in a thick piece, begins at the least direct gap of 3.36 eV.", "Some polarisation reaches 1 per μm at 3.55 eV, and at 3.79 eV all of them do, a spread of 0.23 eV. The first polarisation lies at 36° from a and the last at 37° from c, 86° apart.", "Up to 10 eV, the mean ε₂, smoothed by 0.1 eV, has peaks of 2.8 at 3.9 eV, 3.0 at 5.0 eV, 2.1 at 6.5 eV and 2.0 at 7.4 eV.", "The remaining notes are on the crystal's structure and ground state.", "Its volume ends 5% smaller than in the measured structure from which it began. The calculation leaves out thermal and zero-point expansion."]}, "run_times": {"this_property": ["HSE06 single point with band energies (72 atoms, 8 k-points, bands at 6 k-points): 88 s on 32 vCPUs (Intel Xeon).", "r²SCAN+rVV10 single point with independent-particle optics (72 atoms, 20 k-points, 327 bands, k·p interpolation between the k-points): 64 s on 16 vCPUs (AMD EPYC).", "r²SCAN+rVV10 single point with independent-particle optics (72 atoms, 20 k-points, 1 k-point for the optics, 108 empty bands): 26 s on 16 vCPUs (AMD EPYC).", "Together these used 71 vCPU-minutes."]}}